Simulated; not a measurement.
{"formula": "Ba3GaSe4Cl", "space_group": "Pnma", "property": "effective masses", "method": {"name": "r²SCAN+rVV10 without spin–orbit coupling or phonons, as the bare bands' conductivity masses, averaged over each edge's carriers at 300 K", "program": "The DFT code and BoltzTraP2 26.3.1", "known_error": "In our tests against HSE06 with spin–orbit coupling, r²SCAN's mean masses were 8% off for the electrons of 12 semiconductors and 13% off for the holes of nine, which were mostly too light."}, "notes": ["A carrier's mass is the harmonic mean over directions.", "The distance to the next band is the least at one k-point, among the states within 0.1 eV of the edge.", "The remaining notes are on the crystal's structure and ground state.", "The gap in r²SCAN+rVV10 is typically 20 to 30% too narrow, by our tests."], "structure": {"cell": {"a": 12.721, "b": 9.872, "c": 8.709}, "sites": [["Ba", "4c", 0.0081, 0.25, 0.0824], ["Ba", "8d", 0.1699, 0.0191, 0.5771], ["Ga", "4c", 0.3902, 0.25, 0.8126], ["Se", "4c", 0.2055, 0.25, 0.8622], ["Se", "4c", 0.4935, 0.25, 0.0409], ["Se", "8d", 0.0763, 0.5428, 0.1876], ["Cl", "4c", 0.2697, 0.25, 0.3387]], "relaxed_in": "r²SCAN+rVV10", "starting_structure": "a measured one from the Crystallography Open Database"}, "values": {"electron_mass_mₑ": 0.78, "electron_masses_by_direction_mₑ": {"along b": 0.5, "along a": 0.84, "along c": 1.5}, "electron_density_of_states_mass_mₑ": 0.75, "effective_density_of_conduction_states_at_300_K_per_cm3": 1.6e+19, "conduction_bottom_at": "Γ", "distance_to_the_next_conduction_band_eV": 0.02, "hole_mass_mₑ": 1.5, "hole_masses_by_direction_mₑ": {"along b": 1.1, "along c": 1.3, "along a": 4.2}, "hole_density_of_states_mass_mₑ": 2.5, "effective_density_of_valence_states_at_300_K_per_cm3": 1e+20, "valence_top_at": "Γ", "distance_to_the_next_valence_band_eV": 0.0}, "ground_state": {"method": "r²SCAN+rVV10", "program": "dft", "energy_above_hull_meV_per_atom": 0, "magnetic_order": "none"}, "run_times": {"this_property": ["r²SCAN+rVV10 single point with band energies, 6 runs (36 atoms, 12 k-points): from 29 s (bands at 20 k-points) to 3.5 min (bands at 320 k-points) on 16 vCPUs (AMD EPYC), summing to 13 min.", "BoltzTraP2, band interpolation and Boltzmann transport (36 atoms, 16 bands, 475 irreducible k-points): 11 s on 4 vCPUs (AMD EPYC).", "Together these used 3.5 vCPU-hours."]}}